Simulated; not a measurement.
{"formula": "Ag2ZnInS4", "space_group": "I-4", "property": "Bader charges", "method": {"name": "r²SCAN, with Bader's analysis of the density", "program": "our DFT code", "known_error": "In our tests on over 100 crystals, our DFT code's and VASP's mean charges of an element differed by 0.01 e in the median, and by about 0.3 e at most, in perchlorates, where our DFT code's match a calculation with all the electrons."}, "notes": ["A Bader charge is not an oxidation state: in a salt it's usually smaller, and in an alloy it also counts how the atoms share the space.", "Our own script averages the atoms' charges, and gives any maximum of the density on a bond between two like atoms of a non-metal or metalloid to those atoms.", "Electrons between the atoms, as in an electride, count as an atom's unless the density has a maximum there."], "structure": {"cell": {"a": 5.782, "c": 10.878}, "sites": [["Ag", "2a", 0, 0, 0], ["Ag", "2c", 0, 0.5, 0.25], ["Zn", "2b", 0, 0, 0.5], ["In", "2d", 0, 0.5, 0.75], ["S", "8g", 0.2336, 0.2386, 0.6193]], "relaxed_in": "r²SCAN", "starting_structure": "a calculated one from the Alexandria database"}, "values": {"mean_charges_e": {"Ag": 0.48, "Zn": 0.96, "In": 1.34, "S": -0.81}, "mean_basin_volumes_Å3": {"Ag": 21.5, "Zn": 13.3, "In": 18.8, "S": 26.7}}, "ground_state": {"method": "r²SCAN", "program": "our DFT code", "energy_above_hull_meV_per_atom": 73, "magnetic_order": "none"}, "run_times": {"this_property": ["Our DFT code, r²SCAN single point with Bader charges (8 atoms, 576 k-points): 82 s on 4 vCPUs (Intel Xeon)."]}}